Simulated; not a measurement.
{"material": "amorphous SiO₂/largely crystalline HfO₂ with an oxide layer of 75% B and 25% Sn", "family": "dipole layers between amorphous silica and largely crystalline hafnia", "design": {"dopant": "Sn", "codopant": "B", "share": 75}, "added_cations_1e14_per_cm2": {"B": 5.44, "Sn": 1.81}, "method": "Learned potentials made this structure. NEP89 quenched the two films, and PET-MAD relaxed them, and then, with every mass set to 25 u, melted the middle of the stack at 5000 K, held it at 3200 K for 4.5 ps, cooled it to 1400 K in 9 ps and then to 100 K, and relaxed it. r²SCAN at 500 eV (PAW, Γ point, dipole correction) then relaxed it for up to 12 steps, towards 0.12 eV/Å. Atoms tagged 0 stayed where the potentials put them, and those tagged 2 moved as one body. The undoped stacks' and crystalline oxides' values were calculated beforehand in the DFT code, with the same PAW files. A threshold shift is the vacuum step of a blank, which is the same stack with a layer of HfO₂, less this stack's.", "check_against_measurements": "This method missed its check: for six elements, differences between mean shifts were 0.32 V off, where 0.25 was allowed and predicting no change gives 0.44. That supports a large change's direction, and not its size. The other quantities are unchecked. No measured shift was compared for B. No measured shift was compared for Sn.", "limits": "There is no silicon channel, gate metal or fixed charge, and the layer was put at the interface by hand. The potentials have no explicit long-range electrostatics. PET-MAD's energies favour large dipoles more than r²SCAN's do, so it probably exaggerates differences between layers. The slab's free faces can set its gap. The melt's height is fixed by an assumed volume for each oxide, which the added thickness mostly repeats.", "note": "This is one small glass. Its step scatters from glass to glass by 0.6 to 1.2 V, depending on the layer, so only the mean of many is a prediction. A state's shares are as the DFT code divides it among the atoms, and another division would give other shares.", "zero_of_the_shifts": "The blank only adds HfO₂ to HfO₂, which should shift nothing, yet its vacuum step lies 0.26 ± 0.05 V from that of the stack with no layer, for an unknown cause. So the zero of these shifts is unsure by about that much, and those from the blank were mostly more negative than the measured ones. This layer's mean shift is negative from the blank and positive from the stack with no layer, so the calculation doesn't show which way it moves a threshold.", "threshold_shift_of_all_cells_V": {"mean": -0.013, "standard_error": 0.08, "cells": 111, "mean_from_the_stack_with_no_layer": 0.24}, "r2SCAN": {"vacuum_step_hafnia_less_silica_eV": -2.882, "slab_gap_eV": 2.65, "highest_filled_state_shares": {"O": 0.96, "Si": 0.03, "Hf": 0.01, "B": 0.0, "Sn": 0.0}, "lowest_empty_state_shares": {"O": 0.54, "Si": 0.0, "Hf": 0.09, "B": 0.03, "Sn": 0.34}, "threshold_shift_V": 1.18, "largest_force_left_eV_per_angstrom": 0.111, "dopants": {"B": {"effective_coordination_number": 3.07, "oxygen_bond_angstrom": 1.388, "share_of_its_oxygens_on_Si": 0.25, "share_of_its_oxygens_on_Hf": 0.56}, "Sn": {"effective_coordination_number": 5.15, "oxygen_bond_angstrom": 2.099, "share_of_its_oxygens_on_Si": 0.0, "share_of_its_oxygens_on_Hf": 0.67}}, "Si_O_Si_bridges": 44, "oxygens_on_one_Si": 8, "O_O_bonds": 0}, "structure_from_the_learned_potentials": {"cell_angstrom": [10.5, 10.5, 29.0], "elements": "O O O O O Si Si Si Si O Si Si O O O O O O O O Si Si O O Si Si O O O O Si O O Si Si O O Si O O Si Si Si Si O Si O O O O O O Si Si O O O Si O O O O O Si O O O O O Si O O Hf O Hf Hf Hf Hf O O O O O O O O O O O Hf O O O O O O O O O O O O O O Hf Hf Hf O O O O O Hf Hf Hf O O O O O Hf Hf Hf Hf Hf Hf O Hf O Hf Hf O O O O O Hf Hf O O Hf O O O O B O O O B B O O B O B O O O O O Sn O B Sn", "tags": "011010011110010011100101011000111100001111111011100001110000000000111001221111211121211221222121121212211212212121211212122122221122111121222112111111111111111111111", "positions_angstrom": [[1.5, 6.109, 8.722], [8.524, 9.915, 13.67], [0.25, 7.961, 13.074], [9.453, 1.032, 5.395], [1.179, 5.965, 11.606], [4.208, 8.184, 6.4], [9.647, 2.476, 6.19], [8.66, 5.87, 11.313], [1.046, 7.598, 11.74], [4.263, 9.656, 10.977], [7.126, 4.034, 9.615], [3.072, 6.487, 8.588], [7.533, 4.379, 8.091], [9.472, 4.743, 12.225], [8.498, 3.562, 5.776], [2.8, 2.696, 7.714], [2.044, 1.526, 9.91], [2.967, 4.083, 10.081], [4.9, 7.448, 12.303], [9.347, 2.106, 7.753], [7.524, 4.675, 6.505], [0.581, 4.669, 12.362], [7.769, 8.031, 7.834], [3.81, 2.491, 11.597], [6.704, 9.218, 7.863], [0.138, 6.906, 9.116], [8.381, 7.097, 12.309], [3.265, 4.152, 5.63], [8.193, 6.123, 6.12], [9.105, 8.671, 5.594], [2.331, 2.78, 10.883], [4.938, 4.896, 11.753], [9.015, 0.503, 9.919], [4.434, 3.794, 10.759], [9.963, 10.041, 5.906], [0.976, 9.902, 5.387], [5.645, 8.907, 6.678], [2.952, 1.328, 8.578], [6.411, 0.773, 10.717], [3.177, 5.805, 13.44], [4.689, 5.966, 12.904], [3.867, 8.1, 11.227], [7.933, 1.34, 10.814], [6.511, 6.186, 15.261], [9.505, 6.062, 9.904], [2.338, 2.895, 6.157], [8.004, 2.809, 10.17], [3.691, 6.996, 10.03], [7.312, 5.243, 10.666], [3.351, 7.867, 7.753], [0.69, 3.065, 6.025], [9.98, 10.101, 7.528], [4.397, 5.188, 6.268], [5.266, 10.405, 9.982], [5.948, 9.132, 9.264], [3.496, 4.182, 17.666], [5.934, 4.643, 6.065], [2.359, 10.478, 6.002], [3.961, 5.355, 7.836], [3.424, 9.337, 5.58], [2.252, 0.192, 7.634], [2.692, 1.472, 5.407], [4.458, 0.77, 8.842], [8.807, 7.499, 6.727], [10.143, 7.243, 7.59], [4.354, 6.725, 5.653], [0.518, 8.053, 10.23], [1.06, 3.232, 11.736], [5.574, 3.549, 9.657], [9.003, 0.622, 8.31], [7.481, 0.161, 7.88], [2.461, 8.295, 11.958], [3.95, 4.982, 23.184], [5.1, 3.23, 23.609], [8.126, 8.61, 19.497], [9.014, 8.067, 14.012], [7.948, 4.866, 19.483], [7.683, 2.597, 16.115], [10.349, 3.24, 23.613], [1.99, 10.185, 19.996], [3.952, 6.537, 19.334], [1.37, 3.353, 19.813], [2.657, 3.238, 23.56], [1.144, 4.664, 13.894], [5.42, 4.982, 21.795], [9.503, 3.731, 15.915], [9.7, 6.157, 15.574], [5.419, 8.483, 21.793], [10.346, 10.239, 23.608], [5.61, 10.292, 17.927], [7.904, 10.238, 23.559], [7.946, 8.487, 21.601], [5.42, 1.485, 21.79], [6.776, 1.657, 17.928], [2.655, 10.235, 23.556], [1.345, 8.487, 17.885], [1.351, 5.152, 17.62], [2.699, 1.49, 21.601], [7.875, 1.475, 14.63], [2.697, 8.489, 21.596], [9.13, 1.777, 17.363], [5.097, 10.234, 23.606], [5.094, 6.732, 23.608], [8.358, 1.389, 12.354], [5.568, 6.965, 18.255], [1.285, 10.24, 22.083], [2.555, 1.605, 19.538], [7.948, 4.986, 21.604], [10.345, 6.736, 23.609], [5.781, 5.569, 13.993], [7.903, 6.74, 23.559], [6.92, 6.774, 19.911], [6.538, 3.234, 22.083], [8.195, 1.446, 19.388], [1.288, 3.24, 22.085], [3.942, 3.328, 19.921], [9.473, 7.366, 18.973], [7.949, 1.489, 21.602], [6.763, 10.348, 19.89], [7.907, 3.238, 23.56], [2.653, 4.963, 19.452], [3.947, 8.483, 23.182], [9.198, 8.487, 23.187], [5.221, 3.166, 18.4], [6.534, 6.734, 22.084], [9.201, 4.986, 23.188], [2.653, 6.739, 23.552], [3.953, 1.484, 23.184], [1.517, 6.672, 19.991], [10.477, 3.3, 17.894], [6.536, 10.235, 22.083], [0.169, 8.489, 21.797], [4.2, 1.225, 18.455], [6.733, 3.162, 19.962], [6.337, 4.914, 18.234], [0.915, 1.366, 18.389], [9.201, 1.489, 23.188], [2.625, 8.314, 19.45], [0.171, 1.493, 21.797], [2.698, 4.984, 21.599], [1.283, 6.738, 22.08], [4.326, 8.822, 18.416], [5.414, 6.52, 16.384], [0.169, 4.988, 21.795], [9.306, 5.058, 18.048], [2.41, 4.371, 16.722], [2.761, 5.07, 15.593], [5.526, 2.768, 16.145], [5.243, 0.389, 16.077], [8.257, 0.716, 13.535], [4.725, 1.645, 15.86], [9.884, 8.722, 16.241], [6.851, 8.593, 17.918], [2.136, 1.809, 15.962], [1.674, 3.043, 16.524], [2.351, 5.165, 14.312], [3.424, 1.84, 15.491], [7.584, 4.9, 15.653], [1.342, 0.713, 15.9], [9.293, 10.21, 18.968], [7.384, 7.466, 14.98], [0.226, 10.246, 17.314], [9.235, 3.145, 19.595], [8.998, 4.99, 15.729], [10.464, 6.941, 17.322]]}, "structure_after_r2SCAN": {"cell_angstrom": [10.5, 10.5, 29.0], "elements": "O O O O O Si Si Si Si O Si Si O O O O O O O O Si Si O O Si Si O O O O Si O O Si Si O O Si O O Si Si Si Si O Si O O O O O O Si Si O O O Si O O O O O Si O O O O O Si O O Hf O Hf Hf Hf Hf O O O O O O O O O O O Hf O O O O O O O O O O O O O O Hf Hf Hf O O O O O Hf Hf Hf O O O O O Hf Hf Hf Hf Hf Hf O Hf O Hf Hf O O O O O Hf Hf O O Hf O O O O B O O O B B O O B O B O O O O O Sn O B Sn", "tags": "011010011110010011100101011000111100001111111011100001110000000000111001221111211121211221222121121212211212212121211212122122221122111121222112111111111111111111111", "positions_angstrom": [[1.5, 6.109, 8.722], [8.452, 9.91, 13.646], [0.209, 7.938, 13.092], [9.453, 1.032, 5.395], [1.127, 5.953, 11.611], [4.208, 8.184, 6.4], [9.647, 2.476, 6.19], [8.62, 5.853, 11.256], [0.998, 7.586, 11.738], [4.245, 9.631, 10.973], [7.087, 4.019, 9.594], [3.072, 6.487, 8.588], [7.533, 4.379, 8.091], [9.41, 4.743, 12.209], [8.498, 3.562, 5.776], [2.8, 2.696, 7.714], [2.033, 1.518, 9.905], [2.93, 4.084, 10.075], [4.826, 7.425, 12.342], [9.347, 2.106, 7.753], [7.524, 4.675, 6.505], [0.519, 4.65, 12.342], [7.769, 8.031, 7.834], [3.777, 2.496, 11.595], [6.704, 9.218, 7.863], [0.128, 6.89, 9.105], [8.326, 7.101, 12.232], [3.265, 4.152, 5.63], [8.193, 6.123, 6.12], [9.105, 8.671, 5.594], [2.303, 2.777, 10.872], [4.915, 4.884, 11.739], [9.002, 0.506, 9.927], [4.401, 3.786, 10.742], [9.963, 10.041, 5.906], [0.976, 9.902, 5.387], [5.645, 8.907, 6.678], [2.952, 1.328, 8.578], [6.387, 0.753, 10.728], [3.105, 5.726, 13.418], [4.614, 5.927, 12.896], [3.829, 8.086, 11.234], [7.902, 1.332, 10.807], [6.424, 6.179, 15.248], [9.495, 6.021, 9.873], [2.338, 2.895, 6.157], [7.964, 2.803, 10.171], [3.679, 6.979, 10.042], [7.265, 5.241, 10.631], [3.351, 7.867, 7.753], [0.69, 3.065, 6.025], [9.98, 10.101, 7.528], [4.397, 5.188, 6.268], [5.249, 10.387, 9.978], [5.947, 9.122, 9.265], [3.391, 4.213, 17.664], [5.934, 4.643, 6.065], [2.359, 10.478, 6.002], [3.961, 5.355, 7.836], [3.424, 9.337, 5.58], [2.252, 0.192, 7.634], [2.692, 1.472, 5.407], [4.458, 0.77, 8.842], [8.807, 7.499, 6.727], [10.143, 7.243, 7.59], [4.354, 6.725, 5.653], [0.46, 8.037, 10.238], [1.022, 3.227, 11.717], [5.535, 3.534, 9.637], [9.003, 0.622, 8.31], [7.481, 0.161, 7.88], [2.413, 8.282, 11.95], [3.849, 4.996, 23.189], [4.999, 3.244, 23.614], [8.001, 8.626, 19.492], [8.918, 8.049, 13.906], [7.827, 4.876, 19.485], [7.59, 2.598, 16.1], [10.249, 3.254, 23.618], [1.893, 10.198, 20.006], [3.837, 6.555, 19.336], [1.261, 3.372, 19.823], [2.557, 3.252, 23.564], [1.047, 4.642, 13.889], [5.319, 4.996, 21.8], [9.412, 3.736, 15.926], [9.62, 6.163, 15.594], [5.318, 8.497, 21.797], [10.245, 10.253, 23.612], [5.492, 10.31, 17.911], [7.803, 10.252, 23.563], [7.845, 8.501, 21.606], [5.32, 1.499, 21.795], [6.666, 1.664, 17.917], [2.554, 10.249, 23.56], [1.239, 8.505, 17.891], [1.236, 5.188, 17.64], [2.598, 1.504, 21.605], [7.803, 1.45, 14.646], [2.596, 8.503, 21.6], [9.028, 1.786, 17.377], [4.996, 10.248, 23.61], [4.994, 6.746, 23.612], [8.305, 1.402, 12.361], [5.454, 6.987, 18.254], [1.184, 10.254, 22.087], [2.448, 1.617, 19.541], [7.847, 5.0, 21.608], [10.245, 6.75, 23.614], [5.68, 5.52, 14.015], [7.802, 6.754, 23.563], [6.8, 6.792, 19.915], [6.437, 3.248, 22.088], [8.075, 1.462, 19.388], [1.187, 3.254, 22.089], [3.833, 3.349, 19.916], [9.348, 7.38, 18.962], [7.849, 1.503, 21.607], [6.654, 10.361, 19.899], [7.806, 3.252, 23.564], [2.54, 4.987, 19.453], [3.846, 8.497, 23.186], [9.097, 8.501, 23.191], [5.104, 3.188, 18.39], [6.433, 6.748, 22.088], [9.1, 5.0, 23.192], [2.552, 6.753, 23.556], [3.852, 1.498, 23.188], [1.408, 6.693, 20.0], [10.362, 3.321, 17.912], [6.435, 10.249, 22.088], [0.068, 8.503, 21.801], [4.094, 1.23, 18.475], [6.619, 3.163, 19.964], [6.225, 4.926, 18.243], [0.794, 1.372, 18.417], [9.1, 1.503, 23.192], [2.522, 8.332, 19.449], [0.07, 1.507, 21.801], [2.598, 4.998, 21.603], [1.182, 6.752, 22.084], [4.214, 8.834, 18.416], [5.348, 6.547, 16.385], [0.068, 5.002, 21.799], [9.181, 5.067, 18.055], [2.294, 4.4, 16.727], [2.626, 5.111, 15.603], [5.435, 2.779, 16.129], [5.103, 0.406, 16.078], [8.191, 0.716, 13.526], [4.613, 1.672, 15.85], [9.772, 8.746, 16.271], [6.737, 8.61, 17.918], [2.03, 1.84, 15.98], [1.57, 3.066, 16.561], [2.254, 5.143, 14.302], [3.311, 1.896, 15.496], [7.499, 4.907, 15.661], [1.255, 0.73, 15.927], [9.168, 10.22, 18.97], [7.322, 7.433, 14.932], [0.111, 10.277, 17.312], [9.117, 3.155, 19.61], [8.911, 4.998, 15.742], [10.361, 6.974, 17.32]]}, "run_times": ["melt and quench of 2 cells with the learned potential PET-MAD, 64 runs (165 atoms): 3,891 to 7,274 s each on 4 vCPUs (AMD EPYC).", "r²SCAN relaxation, 127 runs (165 atoms): 132 to 909 s each on 16 vCPUs (AMD EPYC, Intel Xeon).", "HSE06 single point, 4 runs (165 atoms): 714 to 772 s each on 16 vCPUs (Intel Xeon)."]}